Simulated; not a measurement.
{"formula": "LaAu3F12", "space_group": "R-3c", "property": "infrared spectrum", "method": {"name": "r²SCAN, from the harmonic vibrations at Γ and the Born charges", "program": "dft", "known_error": "In our tests of r²SCAN on 200 measured infrared and Raman lines of 41 crystals, half of the frequencies were within 1.6% and nine in ten within 7%, soft ones worst, but no intensity was compared with a measurement."}, "notes": ["By symmetry, the optical modes are 6A1g + 16Eg, seen in Raman spectra alone; 9A2u + 15Eu, seen in infrared spectra alone; and 6A1u + 10A2g, seen in neither.", "Only a few kinds of bond are examined in naming a mode's motion, so it may also stretch others.", "The lines are at their harmonic, transverse frequencies. Stability away from Γ wasn't calculated. Intensities are areas, averaged over directions and for a mole of the formula as it's written. A relative one has the largest as 100, and is null where symmetry forbids the line. Brackets give the direction of the field that is absorbed. Only the main shares of the kinetic energy are given.", "The values leave out spin–orbit coupling.", "The remaining notes are on the crystal's structure and ground state.", "In our tests on compounds of Rh, Ir, Pd, Pt or Au with oxygen or a halogen, the gap in r²SCAN was typically 30 to 50% narrower than HSE06's, which may itself be too wide.", "With spin–orbit coupling a gap in r²SCAN is usually too narrow, so it needn't be nearer the real one than the gap without."], "caution": "Some of these results are doubtful; see the notes after them.", "structure": {"cell": {"a": 10.627, "c": 16.326}, "sites": [["La", "6a", 0, 0, 0.25], ["Au", "18e", 0.412, 0, 0.25], ["F", "18e", 0.2284, 0, 0.25], ["F", "18e", 0.5913, 0, 0.25], ["F", "36f", 0.0143, 0.1628, 0.8612]], "relaxed_in": "r²SCAN", "starting_structure": "a measured one from the Crystallography Open Database"}, "values": {"infrared_active_lines": 24, "strongest_line_cm-1": 581, "its_intensity_km_per_mol": 1111, "total_intensity_km_per_mol": 3940, "highest_polar_longitudinal_frequency_cm-1": 656, "lines": [{"frequency_cm-1": 18, "symmetry": "Eg", "relative_intensity": null, "raman_active": true, "kinetic_energy": "Au 64%, F 36%", "motion": "shifts AuF₄ groups"}, {"frequency_cm-1": 21, "symmetry": "A2g", "relative_intensity": null, "raman_active": false, "kinetic_energy": "F 78%", "motion": "turns AuF₄ groups"}, {"frequency_cm-1": 41, "symmetry": "A2u (∥ c)", "relative_intensity": 0, "raman_active": false, "kinetic_energy": "Au 68%, F 26%", "motion": "shifts AuF₄ groups"}, {"frequency_cm-1": 49, "symmetry": "Eu (⊥ c)", "relative_intensity": 0, "raman_active": false, "kinetic_energy": "Au 63%, F 34%", "motion": "shifts AuF₄ groups"}, {"frequency_cm-1": 52, "symmetry": "Eg", "relative_intensity": null, "raman_active": true, "kinetic_energy": "F 65%, Au 27%", "motion": "turns AuF₄ groups"}, {"frequency_cm-1": 56, "symmetry": "A2g", "relative_intensity": null, "raman_active": false, "kinetic_energy": "Au 61%, F 30%", "motion": "shifts AuF₄ groups"}, {"frequency_cm-1": 61, "symmetry": "A2g", "relative_intensity": null, "raman_active": false, "kinetic_energy": "Au 50%, F 50%", "motion": "shifts AuF₄ groups"}, {"frequency_cm-1": 65, "symmetry": "Eu (⊥ c)", "relative_intensity": 0, "raman_active": false, "kinetic_energy": "F 90%", "motion": "turns AuF₄ groups"}, {"frequency_cm-1": 73, "symmetry": "Eg", "relative_intensity": null, "raman_active": true, "kinetic_energy": "F 70%, Au 27%", "motion": "turns AuF₄ groups"}, {"frequency_cm-1": 75, "symmetry": "Eu (⊥ c)", "relative_intensity": 0, "raman_active": false, "kinetic_energy": "Au 61%, F 38%", "motion": "shifts AuF₄ groups"}, {"frequency_cm-1": 75, "symmetry": "A1g", "relative_intensity": null, "raman_active": true, "kinetic_energy": "Au 76%, F 24%", "motion": "shifts AuF₄ groups"}, {"frequency_cm-1": 80, "symmetry": "A1u", "relative_intensity": null, "raman_active": false, "kinetic_energy": "Au 66%, F 34%", "motion": "shifts AuF₄ groups"}, {"frequency_cm-1": 85, "symmetry": "Eg", "relative_intensity": null, "raman_active": true, "kinetic_energy": "Au 48%, F 48%", "motion": "shifts AuF₄ groups"}, {"frequency_cm-1": 91, "symmetry": "A2g", "relative_intensity": null, "raman_active": false, "kinetic_energy": "F 69%, La 19%", "motion": "turns AuF₄ groups"}, {"frequency_cm-1": 94, "symmetry": "Eg", "relative_intensity": null, "raman_active": true, "kinetic_energy": "Au 49%, F 46%", "motion": "shifts AuF₄ groups"}, {"frequency_cm-1": 101, "symmetry": "A2u (∥ c)", "relative_intensity": 0, "raman_active": false, "kinetic_energy": "F 97%", "motion": "turns AuF₄ groups"}, {"frequency_cm-1": 103, "symmetry": "Eu (⊥ c)", "relative_intensity": 1, "raman_active": false, "kinetic_energy": "F 80%, Au 19%", "motion": "turns AuF₄ groups"}, {"frequency_cm-1": 123, "symmetry": "A1g", "relative_intensity": null, "raman_active": true, "kinetic_energy": "F 100%", "motion": "turns AuF₄ groups"}, {"frequency_cm-1": 126, "symmetry": "A2u (∥ c)", "relative_intensity": 5, "raman_active": false, "kinetic_energy": "F 49%, La 43%"}, {"frequency_cm-1": 126, "symmetry": "Eu (⊥ c)", "relative_intensity": 3, "raman_active": false, "kinetic_energy": "F 83%, La 15%", "motion": "turns AuF₄ groups"}, {"frequency_cm-1": 127, "symmetry": "Eg", "relative_intensity": null, "raman_active": true, "kinetic_energy": "F 82%, La 16%", "motion": "turns AuF₄ groups"}, {"frequency_cm-1": 133, "symmetry": "A1u", "relative_intensity": null, "raman_active": false, "kinetic_energy": "F 88%", "motion": "turns AuF₄ groups"}, {"frequency_cm-1": 151, "symmetry": "A2g", "relative_intensity": null, "raman_active": false, "kinetic_energy": "La 48%, F 27%, Au 25%"}, {"frequency_cm-1": 155, "symmetry": "Eg", "relative_intensity": null, "raman_active": true, "kinetic_energy": "La 60%, F 29%"}, {"frequency_cm-1": 157, "symmetry": "Eu (⊥ c)", "relative_intensity": 33, "raman_active": false, "kinetic_energy": "La 61%, F 27%"}, {"frequency_cm-1": 170, "symmetry": "A2u (∥ c)", "relative_intensity": 3, "raman_active": false, "kinetic_energy": "F 67%, La 24%", "motion": "turns AuF₄ groups"}, {"frequency_cm-1": 182, "symmetry": "Eu (⊥ c)", "relative_intensity": 0, "raman_active": false, "kinetic_energy": "F 95%", "motion": "bends AuF₄ groups"}, {"frequency_cm-1": 187, "symmetry": "A2u (∥ c)", "relative_intensity": 1, "raman_active": false, "kinetic_energy": "F 96%", "motion": "bends AuF₄ groups"}, {"frequency_cm-1": 198, "symmetry": "Eg", "relative_intensity": null, "raman_active": true, "kinetic_energy": "F 98%", "motion": "bends AuF₄ groups"}, {"frequency_cm-1": 201, "symmetry": "A2g", "relative_intensity": null, "raman_active": false, "kinetic_energy": "F 92%", "motion": "bends AuF₄ groups"}, {"frequency_cm-1": 212, "symmetry": "Eu (⊥ c)", "relative_intensity": 5, "raman_active": false, "kinetic_energy": "F 96%", "motion": "bends AuF₄ groups"}, {"frequency_cm-1": 216, "symmetry": "A2u (∥ c)", "relative_intensity": 14, "raman_active": false, "kinetic_energy": "F 82%, Au 17%", "motion": "bends AuF₄ groups"}, {"frequency_cm-1": 223, "symmetry": "Eg", "relative_intensity": null, "raman_active": true, "kinetic_energy": "F 77%, Au 21%", "motion": "bends AuF₄ groups"}, {"frequency_cm-1": 223, "symmetry": "A2g", "relative_intensity": null, "raman_active": false, "kinetic_energy": "F 97%", "motion": "bends AuF₄ groups"}, {"frequency_cm-1": 235, "symmetry": "A2u (∥ c)", "relative_intensity": 10, "raman_active": false, "kinetic_energy": "F 91%", "motion": "bends AuF₄ groups"}, {"frequency_cm-1": 240, "symmetry": "Eu (⊥ c)", "relative_intensity": 0, "raman_active": false, "kinetic_energy": "F 83%, Au 16%", "motion": "bends AuF₄ groups"}, {"frequency_cm-1": 241, "symmetry": "Eg", "relative_intensity": null, "raman_active": true, "kinetic_energy": "F 99%", "motion": "bends AuF₄ groups"}, {"frequency_cm-1": 247, "symmetry": "Eg", "relative_intensity": null, "raman_active": true, "kinetic_energy": "F 92%", "motion": "bends AuF₄ groups"}, {"frequency_cm-1": 251, "symmetry": "A2g", "relative_intensity": null, "raman_active": false, "kinetic_energy": "F 80%", "motion": "bends AuF₄ groups"}, {"frequency_cm-1": 253, "symmetry": "A2u (∥ c)", "relative_intensity": 1, "raman_active": false, "kinetic_energy": "F 84%", "motion": "bends AuF₄ groups"}, {"frequency_cm-1": 258, "symmetry": "A1u", "relative_intensity": null, "raman_active": false, "kinetic_energy": "F 94%", "motion": "bends AuF₄ groups"}, {"frequency_cm-1": 262, "symmetry": "Eu (⊥ c)", "relative_intensity": 2, "raman_active": false, "kinetic_energy": "F 92%", "motion": "bends AuF₄ groups"}, {"frequency_cm-1": 265, "symmetry": "A1g", "relative_intensity": null, "raman_active": true, "kinetic_energy": "F 91%", "motion": "bends AuF₄ groups"}, {"frequency_cm-1": 266, "symmetry": "Eg", "relative_intensity": null, "raman_active": true, "kinetic_energy": "F 91%", "motion": "bends AuF₄ groups"}, {"frequency_cm-1": 267, "symmetry": "Eu (⊥ c)", "relative_intensity": 1, "raman_active": false, "kinetic_energy": "F 91%", "motion": "bends AuF₄ groups"}, {"frequency_cm-1": 267, "symmetry": "A2g", "relative_intensity": null, "raman_active": false, "kinetic_energy": "F 94%", "motion": "bends AuF₄ groups"}, {"frequency_cm-1": 543, "symmetry": "Eg", "relative_intensity": null, "raman_active": true, "kinetic_energy": "F 96%", "motion": "stretches Au–F antisymmetrically"}, {"frequency_cm-1": 545, "symmetry": "A1g", "relative_intensity": null, "raman_active": true, "kinetic_energy": "F 97%", "motion": "stretches Au–F antisymmetrically"}, {"frequency_cm-1": 556, "symmetry": "Eu (⊥ c)", "relative_intensity": 76, "raman_active": false, "kinetic_energy": "F 96%", "motion": "stretches Au–F antisymmetrically"}, {"frequency_cm-1": 576, "symmetry": "A1u", "relative_intensity": null, "raman_active": false, "kinetic_energy": "F 92%", "motion": "stretches Au–F"}, {"frequency_cm-1": 581, "symmetry": "Eu (⊥ c)", "relative_intensity": 100, "raman_active": false, "kinetic_energy": "F 84%, Au 16%", "motion": "stretches Au–F antisymmetrically"}, {"frequency_cm-1": 582, "symmetry": "Eg", "relative_intensity": null, "raman_active": true, "kinetic_energy": "F 85%, Au 15%", "motion": "stretches Au–F antisymmetrically"}, {"frequency_cm-1": 592, "symmetry": "Eu (⊥ c)", "relative_intensity": 25, "raman_active": false, "kinetic_energy": "F 94%", "motion": "stretches Au–F"}, {"frequency_cm-1": 592, "symmetry": "Eg", "relative_intensity": null, "raman_active": true, "kinetic_energy": "F 94%", "motion": "stretches Au–F"}, {"frequency_cm-1": 593, "symmetry": "A2u (∥ c)", "relative_intensity": 44, "raman_active": false, "kinetic_energy": "F 84%, Au 16%", "motion": "stretches Au–F antisymmetrically"}, {"frequency_cm-1": 595, "symmetry": "A2g", "relative_intensity": null, "raman_active": false, "kinetic_energy": "F 84%, Au 16%", "motion": "stretches Au–F antisymmetrically"}, {"frequency_cm-1": 602, "symmetry": "A1g", "relative_intensity": null, "raman_active": true, "kinetic_energy": "F 89%", "motion": "stretches Au–F"}, {"frequency_cm-1": 602, "symmetry": "A1u", "relative_intensity": null, "raman_active": false, "kinetic_energy": "F 98%", "motion": "stretches Au–F antisymmetrically"}, {"frequency_cm-1": 609, "symmetry": "Eu (⊥ c)", "relative_intensity": 28, "raman_active": false, "kinetic_energy": "F 93%", "motion": "stretches Au–F"}, {"frequency_cm-1": 617, "symmetry": "Eg", "relative_intensity": null, "raman_active": true, "kinetic_energy": "F 92%", "motion": "stretches Au–F"}, {"frequency_cm-1": 630, "symmetry": "A1g", "relative_intensity": null, "raman_active": true, "kinetic_energy": "F 98%", "motion": "stretches Au–F"}, {"frequency_cm-1": 634, "symmetry": "A1u", "relative_intensity": null, "raman_active": false, "kinetic_energy": "F 93%", "motion": "stretches Au–F"}]}, "ground_state": {"method": "r²SCAN", "program": "dft", "energy_above_hull_meV_per_atom": 0, "magnetic_order": "none"}, "notes_on_the_results": {"notes": ["The Born charges, as means over directions and each element's atoms, are 4.98 for La, 2.33 for Au and −1.00 for F. A line's dipole needn't follow from the mean Born charges, since their principal values run from 1.00 to 3.00 for Au and from −2.52 to −0.30 for F.", "The lowest vibration at Γ, at 18 cm⁻¹, is too near zero to tell whether the crystal would distort.", "The remaining notes are on the crystal's structure and ground state.", "The ground state's band edges weren't searched for again with spin–orbit coupling, so its gap with that may be too wide."]}, "run_times": {"this_property": ["r²SCAN DFPT Γ-point phonons, permittivity and Born charges with their ground state (32 atoms, 32 k-points, further k-points of its own for the field's response): 2.4 min on 16 vCPUs (AMD EPYC)."]}}